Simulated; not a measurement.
{"formula": "BaCaTe4", "space_group": "P4/nbm", "property": "Seebeck coefficient against doping and temperature", "of": {"carriers": "electrons"}, "method": {"name": "Boltzmann equation at a constant relaxation time, on r²SCAN's bands with spin–orbit coupling and without rVV10", "program": "The DFT code and BoltzTraP2 26.3.1", "known_error": "In our tests on 18 doped crystals with gaps under 1 eV in r²SCAN, it missed 76 measured coefficients by 24 μV/K in the median, and nine in ten by under 100. Our checks add no k-points between the lines that a note describes, so a value can occasionally be off by several times what they show, above all where many bands cross near an edge, as in a supercell."}, "notes": ["Each mass is that of one parabolic band with as many electrons and the same conductivity or Seebeck coefficient. Those are of the electrons alone, and count the undoped crystal's own among them.", "The values without an axis are for grains of all orientations side by side.", "While one sign of carrier conducts, the coefficient depends on how the relaxation time changes with energy, and not on its length. The second set of values has scattering in proportion to the density of states, which in doped crystals missed measurements by more, nearly always falling short, and sometimes had the wrong sign.", "Doping only moves the Fermi level in the static crystal's bands, which is crude at 10²¹ per cm³. Phonon drag and polarons are left out, and whether the crystal can be so doped or so heated isn't calculated."], "caution": "Some of these results are doubtful; see the notes after them.", "structure": {"origin_choice": 2, "cell": {"a": 7.005, "c": 8.461}, "sites": [["Ba", "2a", 0.25, 0.25, 0], ["Ca", "2b", 0.25, 0.25, 0.5], ["Te", "8m", 0.1091, 0.8909, 0.2734]], "relaxed_in": "r²SCAN+rVV10", "starting_structure": "a calculated one from the Alexandria database"}, "values": {"net_doping_per_cm3": [1e+18, 1e+19, 1e+20, 1e+21], "seebeck_coefficient_microvolt_per_K": {"300 K": [-614, -417, -230, -96], "600 K": [-235, -509, -335, -159], "900 K": [-43, -209, -370, -193]}, "seebeck_coefficient_with_scattering_by_density_of_states_microvolt_per_K": {"300 K": [-539, -342, -156, -41], "600 K": [346, -261, -259, -115], "900 K": [263, 243, -204, -168]}, "seebeck_coefficient_by_axis_microvolt_per_K": {"a": {"300 K": [-615, -418, -232, -97], "600 K": [-239, -511, -337, -160], "900 K": [-44, -211, -371, -194]}, "c": {"300 K": [-592, -395, -206, -69], "600 K": [null, -470, -300, null], "900 K": [null, null, -334, null]}}, "conductivity_over_relaxation_time_1e18_per_ohm_m_s": {"300 K": [0.056, 0.56, 5.4, 46], "600 K": [0.13, 0.49, 4.7, 43], "900 K": [1.0, 1.0, 4.3, 40]}, "conductivity_over_relaxation_time_by_axis_1e18_per_ohm_m_s": {"a": {"300 K": [0.078, 0.78, 7.7, 66], "600 K": [0.18, 0.7, 6.7, 61], "900 K": [1.4, 1.5, 6.2, 58]}, "c": {"300 K": [0.01, 0.1, 0.96, 6.0], "600 K": [0.02, 0.07, 0.66, null], "900 K": [0.14, 0.14, 0.52, null]}}, "undoped_seebeck_coefficient_microvolt_per_K": {"300 K": 23, "600 K": -11, "900 K": -24}, "undoped_seebeck_coefficient_with_scattering_by_density_of_states_microvolt_per_K": {"300 K": 704, "600 K": 379, "900 K": 263}, "undoped_seebeck_coefficient_by_axis_microvolt_per_K": {"a": {"300 K": 17, "600 K": -14, "900 K": -25}, "c": {"300 K": 105, "600 K": null, "900 K": null}}, "undoped_conductivity_over_relaxation_time_1e18_per_ohm_m_s": {"300 K": 0.00049, "600 K": 0.13, "900 K": 1.0}, "undoped_conductivity_over_relaxation_time_by_axis_1e18_per_ohm_m_s": {"a": {"300 K": 0.00069, "600 K": 0.18, "900 K": 1.4}, "c": {"300 K": 9.9e-05, "600 K": 0.021, "900 K": 0.14}}, "undoped_carriers_of_each_sign_per_cm3": {"300 K": 3800000000000000.0, "600 K": 1.1e+18, "900 K": 9.6e+18}, "fermi_level_above_the_conduction_band_bottom_eV": {"300 K": [-0.12, -0.06, 0.01, 0.12], "600 K": [-0.27, -0.18, -0.06, 0.09], "900 K": [-0.33, -0.29, -0.15, 0.06]}, "conductivity_mass_in_electron_masses": {"300 K": [0.51, 0.51, 0.52, 0.61], "600 K": [0.59, 0.6, 0.6, 0.66], "900 K": [0.66, 0.66, 0.67, 0.71]}, "seebeck_mass_in_electron_masses": {"300 K": [2.5, 2.6, 2.7, 3.4], "600 K": [3.1, 3.1, 3.1, 3.3], "900 K": [3.0, 3.0, 3.0, 3.0]}, "highest_power_factor_over_relaxation_time_1e10_W_per_m_K2_s": {"300 K": 43, "600 K": 110, "900 K": 150}, "doping_at_that_power_factor_per_cm3": {"300 K": 8e+20, "600 K": 1e+21, "900 K": 1e+21}, "seebeck_coefficient_at_that_power_factor_microvolt_per_K": {"300 K": -108, "600 K": -159, "900 K": -193}, "gap_of_these_bands_eV": 0.46}, "ground_state": {"method": "r²SCAN+rVV10", "program": "dft", "energy_above_hull_meV_per_atom": 34, "magnetic_order": "none"}, "notes_on_the_results": {"notes": ["The undoped crystal's own electrons and holes change the coefficient by 10 μV/K or more up to 10¹⁹ per cm³ at 600 K and up to 10²⁰ at 900 K, and the second set's often at heavier doping and lower temperature too. Those values hang on the gap, and on giving electrons and holes the same relaxation time. r²SCAN usually makes a gap too narrow. HSE06 gives these bands a gap of 0.80 eV.", "The bands have a gap of 0.46 eV, against a gap of 0.51 eV without spin–orbit coupling.", "Within 0.3 eV of their bottom, the conduction bands have minima at a point near k = (0.28, 0.27, 0) (4 valleys) and at M (one valley, 0.17 eV higher). Here k is in the reciprocal axes of the conventional cell. Valleys with a barrier of under 15 meV between them count as one. Where two bands cross, the interpolation can make the crossing look like a valley.", "The sums count the calculated bands' states within 1.2 eV of the band edges, with BoltzTraP2's limit on the Fermi function's argument (fd._FD_XMAX) set to 60. For the second set, our script finds the mean squared velocity at each energy in bins of 0.005 meV, on up to eight randomly shifted k-meshes.", "BoltzTraP2 interpolated the bands from 539 k-points that symmetry leaves distinct, and misses further points near the edges by about 2 meV. The crystal's lattice planes lie up to 8.5 Å apart, so each k-point near a band edge was put on a line of 12 across the zone, at right angles to those planes. As a check, the sums were repeated with lines of half as many, and with a Fourier series that is smoother from one line to the next, each time with other random shifts. That changes the given tables of Seebeck coefficients and conductivities by 5% or less, with a coefficient's size taken as at least 86 μV/K and at most 500. Any that it changes by over 5%, or doesn't give, is null, as is an axis's coefficient wherever its conductivity is. So is any mass or power factor that rests on one, or itself changes by over 10%, or whose best doping isn't settled.", "The undoped values hang on the gap, and the coefficient above all on the assumption that electrons and holes have the same relaxation time. At 600 and 900 K the two sets disagree even in its sign, so the bands alone don't settle it. At 300 K they hold only for a perfect crystal, since a real one's defects can outnumber so few carriers.", "The highest power factor is sought among the dopings of 10¹⁷ to 10²¹ per cm³ that give the coefficient the carriers' own sign, and leave the Fermi level within 0.5 eV of the gap. At 600 and 900 K it is still rising at one of those limits.", "The remaining notes are on the crystal's structure and ground state.", "In r²SCAN+rVV10, a gap as narrow as this crystal's is often half the real one, or less."]}, "run_times": {"this_property": ["r²SCAN single point, 2 runs (12 atoms): 8 s (36 k-points) and 15 s (96 k-points) on 4 vCPUs.", "r²SCAN single point with band energies, 2 runs (12 atoms, 64 k-points): 14 s (bands at 10 k-points) and 2.0 min (bands at 39 k-points) on 4 vCPUs.", "r²SCAN+SOC single point with band energies, 5 runs (12 atoms, 48 k-points): from 29 s (bands at 18 k-points) to 3.0 min (bands at 109 k-points) on 16 vCPUs, summing to 8.1 min.", "r²SCAN+SOC single point with band energies (12 atoms, 48 k-points, bands at 185 k-points): 15 min on 16 vCPUs (Intel Xeon).", "BoltzTraP2, band interpolation and Boltzmann transport, 3 runs (12 atoms, 7 bands): from 12 s to 18 s (both of those: 539 irreducible k-points) on 4 vCPUs (AMD EPYC), summing to 44 s.", "BoltzTraP2, band interpolation and search for valleys (12 atoms, 7 bands, 360 irreducible k-points): 6 s on 4 vCPUs (AMD EPYC).", "Together these used 6.4 vCPU-hours."]}}